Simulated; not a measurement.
{"formula": "BaGeS2", "space_group": "P2_1/c", "property": "Seebeck coefficient against doping and temperature", "of": {"carriers": "electrons"}, "method": {"name": "Boltzmann equation at a constant relaxation time, on r²SCAN's bands with spin–orbit coupling and without rVV10", "program": "The DFT code and BoltzTraP2 26.3.1", "known_error": "In our only tests with gaps over 1 eV in r²SCAN, on three oxides and TiCoSb, whose gaps reach 2.2 eV, it fell short of all 14 measured coefficients, typically by a third. Our checks add no k-points between the lines that a note describes, so a value can occasionally be off by several times what they show, above all where many bands cross near an edge, as in a supercell."}, "notes": ["Each mass is that of one parabolic band with as many electrons and the same conductivity or Seebeck coefficient.", "The values without an axis are for grains of all orientations side by side. In so low a symmetry the axes are the conductivity's principal ones, which are found anew at each doping and temperature.", "While one sign of carrier conducts, the coefficient depends on how the relaxation time changes with energy, and not on its length. The second set of values has scattering in proportion to the density of states, which in doped crystals missed measurements by more, nearly always falling short, and sometimes had the wrong sign.", "Doping only moves the Fermi level in the static crystal's bands, which is crude at 10²¹ per cm³. Phonon drag and polarons are left out, and whether the crystal can be so doped or so heated isn't calculated.", "The remaining notes are on the crystal's structure and ground state.", "The gap in r²SCAN+rVV10 is typically 20 to 30% too narrow, by our tests."], "caution": "Some of these results are doubtful; see the notes after them.", "structure": {"cell": {"a": 5.904, "b": 11.855, "c": 6.196, "beta": 98.94}, "sites": [["Ba", "4e", 0.0835, 0.1156, 0.2594], ["Ge", "4e", 0.4335, 0.6381, 0.6931], ["S", "4e", 0.172, 0.124, 0.7716], ["S", "4e", 0.3894, 0.6706, 0.0699]], "relaxed_in": "r²SCAN+rVV10", "starting_structure": "a calculated one from the Open Quantum Materials Database"}, "values": {"net_doping_per_cm3": [1e+18, 1e+19, 1e+20, 1e+21], "seebeck_coefficient_microvolt_per_K": {"300 K": [-545, -349, -168, -73], "600 K": [-661, -464, -273, -117], "900 K": [-723, -524, -329, -149]}, "seebeck_coefficient_with_scattering_by_density_of_states_microvolt_per_K": {"300 K": [-496, -300, -122, -29], "600 K": [-584, -386, -195, -51], "900 K": [-640, -442, -247, -80]}, "seebeck_coefficient_by_axis_microvolt_per_K": {"best conducting": {"300 K": [-547, -351, -172, -79], "600 K": [-670, -473, -282, -119], "900 K": [-725, -527, -331, -142]}, "second": {"300 K": [-550, -353, -170, -66], "600 K": [-659, -462, -270, -116], "900 K": [-721, -523, -328, -150]}, "third": {"300 K": [-528, -330, -143, -42], "600 K": [-616, -418, -227, -111], "900 K": [-710, -513, -322, -196]}}, "conductivity_over_relaxation_time_1e18_per_ohm_m_s": {"300 K": [0.023, 0.23, 2.4, 27], "600 K": [0.024, 0.24, 2.5, 25], "900 K": [0.024, 0.24, 2.4, 22]}, "conductivity_over_relaxation_time_by_axis_1e18_per_ohm_m_s": {"best conducting": {"300 K": [0.038, 0.38, 3.8, 51], "600 K": [0.041, 0.41, 4.2, 47], "900 K": [0.041, 0.41, 4.1, 40]}, "second": {"300 K": [0.023, 0.24, 2.4, 27], "600 K": [0.025, 0.25, 2.5, 25], "900 K": [0.024, 0.24, 2.4, 22]}, "third": {"300 K": [0.0091, 0.091, 0.86, 4.4], "600 K": [0.0073, 0.072, 0.68, 4.4], "900 K": [0.006, 0.06, 0.58, 4.8]}}, "fermi_level_above_the_conduction_band_bottom_eV": {"300 K": [-0.1, -0.04, 0.04, 0.21], "600 K": [-0.25, -0.13, 0.0, 0.19], "900 K": [-0.44, -0.26, -0.07, 0.16]}, "conductivity_mass_in_electron_masses": {"300 K": [1.2, 1.2, 1.2, 1.0], "600 K": [1.2, 1.2, 1.1, 1.1], "900 K": [1.2, 1.2, 1.2, 1.3]}, "seebeck_mass_in_electron_masses": {"300 K": [1.5, 1.5, 1.6, 2.5], "600 K": [1.8, 1.8, 1.9, 2.2], "900 K": [2.0, 2.0, 2.0, 2.0]}, "highest_power_factor_over_relaxation_time_1e10_W_per_m_K2_s": {"300 K": 15, "600 K": 35, "900 K": 50}, "doping_at_that_power_factor_per_cm3": {"300 K": 1e+21, "600 K": 8e+20, "900 K": 9e+20}, "seebeck_coefficient_at_that_power_factor_microvolt_per_K": {"300 K": -73, "600 K": -130, "900 K": -160}, "with_a_coefficient_of_at_least_100_microvolt_per_K": {"highest_power_factor_over_relaxation_time_1e10_W_per_m_K2_s": {"300 K": 10}, "doping_at_that_power_factor_per_cm3": {"300 K": 4e+20}, "seebeck_coefficient_at_that_power_factor_microvolt_per_K": {"300 K": -100}}, "gap_of_these_bands_eV": 2.19}, "ground_state": {"method": "r²SCAN+rVV10", "program": "dft", "energy_above_hull_meV_per_atom": 101, "magnetic_order": "none"}, "notes_on_the_results": {"notes": ["The bands have a gap of 2.19 eV, against a gap of 2.20 eV without spin–orbit coupling.", "Within 0.3 eV of their bottom, the conduction bands have minima at the zone-boundary point k = (0.5, 0, 0) (one valley), at a point near k = (0.1, 0, 0.38) (2 valleys, 0.19 eV higher) and at a point near k = (0.43, 0.28, −0.37) (2 valleys, 0.27 eV higher). Here k is in the reciprocal axes of the conventional cell. Valleys with a barrier of under 15 meV between them count as one. Where two bands cross, the interpolation can make the crossing look like a valley.", "The sums count the calculated bands' states within 1.2 eV of the band edges, with BoltzTraP2's limit on the Fermi function's argument (fd._FD_XMAX) set to 60. For the second set, our script finds the mean squared velocity at each energy in bins of 0.005 meV, on up to eight randomly shifted k-meshes.", "BoltzTraP2 interpolated the bands from 1,080 k-points that symmetry leaves distinct, and misses further points near the edges by about 1 meV. The crystal's lattice planes lie up to 11.9 Å apart, so each k-point near a band edge was put on a line of 16 across the zone, at right angles to those planes. As a check, the sums were repeated with lines of half as many, and with a Fourier series that is smoother from one line to the next, each time with other random shifts. That changes the given tables of Seebeck coefficients and conductivities by 5% or less, with a coefficient's size taken as at least 86 μV/K and at most 500.", "The highest power factor is sought among the dopings of 10¹⁷ to 10²¹ per cm³ that give the coefficient the carriers' own sign, and leave the Fermi level within 0.5 eV of the gap. At 300 K it is still rising at one of those limits. At 300 K its coefficient is under 100 μV/K in size, so the carriers' own conduction of heat would leave a poor thermoelectric."]}, "run_times": {"this_property": ["r²SCAN single point (16 atoms, 24 k-points): 15 s on 4 vCPUs (AMD EPYC).", "r²SCAN single point (16 atoms, 84 k-points): 10 s on 16 vCPUs (AMD EPYC).", "r²SCAN single point with band energies (16 atoms, 24 k-points, bands at 77 k-points): 16 s on 16 vCPUs (Intel Xeon).", "r²SCAN single point with band energies (16 atoms, 24 k-points, bands at 11 k-points): 16 s on 4 vCPUs (AMD EPYC).", "r²SCAN+SOC single point with band energies, 3 runs (16 atoms, 24 k-points): from 14 s (bands at 33 k-points) to 2.3 min (bands at 142 k-points) on 16 vCPUs, summing to 3.8 min.", "r²SCAN+SOC single point with band energies, 4 runs (16 atoms, 24 k-points): from 4.7 min (bands at 219 k-points) to 6.7 min (bands at 218 k-points) on 16 vCPUs (Intel Xeon), summing to 23 min.", "BoltzTraP2, band interpolation and Boltzmann transport, 3 runs (16 atoms, 15 bands): from 11 s (575 irreducible k-points) to 21 s (1,080 irreducible k-points) on 4 vCPUs (AMD EPYC), summing to 51 s.", "BoltzTraP2, band interpolation and search for valleys (16 atoms, 15 bands, 211 irreducible k-points): 1 s on 4 vCPUs (AMD EPYC).", "Together these used 7.5 vCPU-hours."]}}